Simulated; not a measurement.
{"formula": "Cs4Mn3InCl12", "space_group": "Im-3m", "property": "relaxed structure and formation energy", "method": {"name": "r²SCAN+U+rVV10 (U = 1.7 eV on Mn)", "program": "dft", "known_error": "On oxides and halides with a U in our tests, it missed measured formation enthalpies by 0.03 eV per atom and volumes by 2% on average. Its competing phases and elements may have used any of our builds. Put on one zero, their energies agreed within 0.13 meV per atom in nine of ten, but about one magnetic run in fifty ended in another state."}, "notes": ["A learned potential took the relaxation's first steps, and DFT finished it. No distortion of lower symmetry was looked for, except any that an order of spins or orbitals brings, so the crystal may be unstable against one.", "The hull is built from a list of measured and predicted phases of these elements, in the same method. Most of those were relaxed by a learned potential and then loosely by DFT, which in a few left the potential's cell as it was.", "The energies of the metals with a U, and of O₂, F₂ and Cl₂, each have a shift that is fitted to measured formation enthalpies.", "A label such as Cl1 counts that element's sites, in the structure's order.", "The formation energy is relative to bcc Cs, Mn's fitted energy, fcc In and Cl₂'s fitted energy.", "Our list of phases has no other structure of this formula, so none was compared.", "In our tests on five chlorides and bromides, the gap in r²SCAN with a U was up to 1.5 eV too narrow.", "r²SCAN+U+rVV10 can choose the wrong magnetic order, or give one to a crystal that really has none."], "caution": "Some of these results are doubtful; see the notes after them.", "values": {"formation_energy_eV_per_atom": -1.885, "energy_above_hull_meV_per_atom": 38, "band_gap_eV": 0.45, "density_g_per_cm3": 3.73, "volume_Å3_per_atom": 27.49, "magnetic_order": "antiferromagnetic", "kind_of_order_is_decided_in_this_method": true, "net_moment_μB_per_formula_unit": 0.0, "dimensions_of_bonding": 3, "is_polar": false, "nearest_neighbours_Å": {"Mn–Cl": 2.47, "In–Cl": 2.69, "Cs–Cl": 3.65}, "neighbours": {"Cs": "12 Cl at 3.65 Å [CsCl₁₂ cuboctahedron]", "Mn": "6 Cl (2 at 2.47 and 4 at 2.58 Å) [MnCl₆ octahedron]", "In": "6 Cl at 2.69 Å [InCl₆ octahedron]", "Cl1": "2 Mn at 2.58 Å (180° apart) and 4 Cs at 3.65 Å", "Cl2": "1 Mn at 2.47 Å, 1 In at 2.69 Å (Mn–Cl–In 180°) and 4 Cs at 3.65 Å"}, "lowest_mixture_of_other_formulas": [{"formula": "CsMnCl3", "space_group": "R-3m", "share_of_atoms": 0.75, "formation_energy_eV_per_atom": -1.982, "structure_is_from": "the Materials Project"}, {"formula": "Cs3In2Cl9", "space_group": "R-3c", "share_of_atoms": 0.233, "formation_energy_eV_per_atom": -1.87, "structure_is_from": "the Materials Project"}, {"formula": "In", "share_of_atoms": 0.017}], "energy_above_that_mixture_meV_per_atom": 38}, "structure": {"cell": {"a": 10.322}, "sites": [["Cs", "8c", 0.25, 0.25, 0.25], ["Mn", "6b", 0, 0.5, 0.5], ["In", "2a", 0, 0, 0], ["Cl", "12d", 0.25, 0, 0.5], ["Cl", "12e", 0.2607, 0, 0]], "relaxed_in": "r²SCAN+U+rVV10 (U = 1.7 eV on Mn)", "before_relaxation": {"source": "a calculated one from the Alexandria database", "space_group": "Im-3m", "cell": {"a": 10.471}, "sites": [["Cs", "8c", 0.25, 0.25, 0.25], ["Mn", "6b", 0, 0.5, 0.5], ["In", "2a", 0, 0, 0], ["Cl", "12d", 0.25, 0, 0.5], ["Cl", "12e", 0.2653, 0, 0]]}}, "notes_on_the_results": {"notes": ["Through its 6 Cl, Mn shares corners with 4 Mn (Mn–Cl–Mn 180°) and 2 In. Through its 6 Cl, In shares corners with 6 Mn. That count leaves out Cs.", "Occupations of the d shells' natural orbitals, out of 1 for each spin, with U = 1.7 eV on Mn: Mn, majority 1.00 × 3, 0.99, 0.98 and minority 0.12, 0.09, 0.03 × 2, 0.02.", "The electrons with a U may settle in several states, and this is the lowest that a search found in this cell.", "Whether the band gap is direct is left open, since the calculated cell, of 40 atoms, is nearly 8 copies of a smaller one, whose bands it folds together."]}, "run_times": {"relaxation_and_ground_state": ["The learned potential PET-OMat, first guess at the structure, which DFT may not use (20 atoms): 6 s on 4 vCPUs (AMD EPYC).", "r²SCAN+U+rVV10 single point, 4 runs (20 atoms, spin-polarised): from 18 s (3×3×3 k-mesh) to 32 s (32 k-points, light settings) on 4 vCPUs (Intel Xeon), summing to 1.8 min.", "r²SCAN+U+rVV10 single point, 6 runs (spin-polarised): from 13 s (40 atoms, 2×2×2 k-mesh, light settings) to 41 s (40 atoms, 16 k-points, light settings) on 16 vCPUs (Intel Xeon), summing to 2.6 min.", "r²SCAN+U+rVV10 search for the lowest filling of the orbitals, 2 runs (spin-polarised, light settings): 61 s (40 atoms, 4 k-points) and 74 s (20 atoms, 2×2×2 k-mesh) on 4 vCPUs (Intel Xeon).", "r²SCAN+U+rVV10 relaxation, 2 runs (20 atoms, spin-polarised): 18 s (5×5×5 k-mesh, 3 steps) and 29 s (32 k-points, 5 steps) on 16 vCPUs (Intel Xeon).", "r²SCAN+U+rVV10 single point with band energies, 2 runs (40 atoms, 108 k-points, spin-polarised): 41 s (bands at 19 k-points) and 59 s (bands at 12 k-points) on 16 vCPUs.", "Together these used 98 vCPU-minutes."]}}